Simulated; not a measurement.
{"formula": "TiNi4Ir", "space_group": "F-43m", "property": "optical response and colour of a metal", "method": {"name": "r²SCAN", "program": "dft", "known_error": "In our tests on 21 metals, its reflectance near 633 nm missed the measured one by 4 percentage points in the median, but by 19 to 28 in copper, TiN and AuAl₂, and in an earlier test by 38 in VN."}, "notes": ["The spectrum is that of independent particles, without local fields or spin–orbit coupling. The free electrons' damping isn't calculated, but taken as 0.1 eV. The transitions between bands are smeared by 0.1 eV, and their lifetimes, which would smooth peaks and dips, are left out.", "A reflectance is a flat surface's at normal incidence, and the colour is that of its mirror reflection in daylight. They and ε are means over polarisations. The film is free-standing and has that mean ε, and the sunlight is AM1.5G. The sphere is far smaller than the wavelength, and a value for a range is a mean over photon energy. The dip is the lowest clear local minimum from 390 to 750 nm, and its place is only rough.", "These are the figures of the magnetic order that is given, and can change much with that order. The plasma energy and colour can be far off if the moments are false.", "The lowest plasmon is taken as the first energy at which ε₁ rises through zero with an ε₂ under 2, or under 5 if that zero is sharp. The strongest peak of energy loss can lie far higher. Over 8 eV ε₁ often grazes zero, so the plasmon can be many eV wide, and another zero could have counted. Its energy hasn't been tested against measurement."], "caution": "The crystal's structure or ground state is in some doubt; see the notes after the results.", "values": {"unscreened_plasma_energy_of_free_electrons_eV": 2.88, "lowest_plasmon_eV": 9.31, "interband_onset_eV": null, "reflectance_percent": {"450 nm": 63, "550 nm": 62, "633 nm": 63, "650 nm": 62}, "permittivity_at_633_nm": {"ε1": 0.08, "ε2": 37}, "dip_in_reflectance": {"wavelength_nm": 670, "reflectance_percent": 61}, "interband_ε2": {"0.5 eV": 125, "0.75 eV": 113, "1 eV": 62, "1.25 eV": 40, "1.5 eV": 39, "2 eV": 37, "3 eV": 23, "5 eV": 6.7}, "colour_CIELAB": {"L*": 84, "a*": 1, "b*": 0, "C*": 1}, "sunlight_absorbed_by_an_opaque_piece_percent": 34, "daylight_through_a_10_nm_film_percent": 13, "absorption_of_a_small_sphere_in_water_um2_per_um3": {"400 to 700 nm": 9.4, "700 to 1350 nm": 3.4}, "mean_interband_ε2_from_800_to_2500_nm": 72}, "structure": {"cell": {"a": 6.568}, "sites": [["Ti", "4a", 0, 0, 0], ["Ni", "16e", 0.6242, 0.6242, 0.6242], ["Ir", "4c", 0.25, 0.25, 0.25]], "relaxed_in": "r²SCAN", "starting_structure": "a calculated one from the Alexandria database"}, "ground_state": {"method": "r²SCAN", "program": "dft", "energy_above_hull_meV_per_atom": 82, "magnetic_order": "ferrimagnetic"}, "notes_on_the_results": {"notes": ["The mean ε₁ first rises through zero at 0.22 eV, but with an ε₂ of 181 that is too damped to count as a plasmon. The lowest zero that is sharp, or has little loss, is the plasmon at 9.31 eV.", "The mean ε₂ of the transitions between bands is already over 1 at 0.3 eV, the lowest energy that is looked at, so no onset is given. A clear window, in which it stays under 1 just above the plasmon, is looked for only where the plasmon lies under 5 eV.", "The absorption of a small sphere of it in water has no strong, clear peak between 0.5 and 5 eV, but rises to 74 μm² per μm³ by 5 eV. The sphere's plasmon needs ε₁ near −3.5 and a small ε₂.", "The remaining notes are on the crystal's structure and ground state.", "DFT often gives a metal weak moments that the real one lacks, so this one's may not be real."]}, "run_times": {"this_property": ["r²SCAN single point with independent-particle optics (6 atoms, 11×11×11 k-mesh, 106 bands, k·p interpolation between the k-points, spin-polarised): 2.7 min on 4 vCPUs (Intel Xeon)."]}}